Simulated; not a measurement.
{"formula": "MgPd2Sb", "space_group": "P6_3/mmc", "property": "optical response and colour of a metal", "method": {"name": "r²SCAN", "program": "dft", "known_error": "In our tests on 21 metals, its reflectance near 633 nm missed the measured one by 4 percentage points in the median, but by 19 to 28 in copper, TiN and AuAl₂, and in an earlier test by 38 in VN."}, "notes": ["The spectrum is that of independent particles, without local fields or spin–orbit coupling. The free electrons' damping isn't calculated, but taken as 0.1 eV. The transitions between bands are smeared by 0.1 eV, and their lifetimes, which would smooth peaks and dips, are left out.", "A reflectance is a flat surface's at normal incidence, and the colour is that of its mirror reflection in daylight. They and ε are means over polarisations. The film is free-standing and has that mean ε, and the sunlight is AM1.5G. The sphere is far smaller than the wavelength, and a value for a range is a mean over photon energy.", "The lowest plasmon is taken as the first energy at which ε₁ rises through zero with an ε₂ under 2, or under 5 if that zero is sharp. The strongest peak of energy loss can lie far higher. Over 8 eV ε₁ often grazes zero, so the plasmon can be many eV wide, and another zero could have counted. Its energy hasn't been tested against measurement."], "caution": "The crystal's structure or ground state is in some doubt; see the notes after the results.", "structure": {"cell": {"a": 4.497, "c": 8.189}, "sites": [["Mg", "2a", 0, 0, 0], ["Pd", "4f", "1/3", "2/3", 0.583], ["Sb", "2c", "1/3", "2/3", 0.25]], "relaxed_in": "r²SCAN", "starting_structure": "a calculated one from the Open Quantum Materials Database"}, "values": {"unscreened_plasma_energy_of_free_electrons_eV": 4.81, "least_unscreened_plasma_energy_over_polarisations_eV": 4.29, "polarisation_of_plasmon_and_onset": "along c", "lowest_plasmon_eV": 12.11, "interband_onset_eV": null, "reflectance_percent": {"450 nm": 43, "550 nm": 50, "633 nm": 50, "650 nm": 49}, "permittivity_at_633_nm": {"ε1": 3.5, "ε2": 18}, "interband_ε2": {"0.5 eV": 17, "0.75 eV": 13, "1 eV": 13, "1.25 eV": 14, "1.5 eV": 14, "2 eV": 17, "3 eV": 11, "5 eV": 8.2}, "colour_CIELAB": {"L*": 75, "a*": 0, "b*": 7, "C*": 7}, "sunlight_absorbed_by_an_opaque_piece_percent": 49, "daylight_through_a_10_nm_film_percent": 28, "width_of_hyperbolic_range_eV": 0.0, "absorption_of_a_small_sphere_in_water_um2_per_um3": {"400 to 700 nm": 17, "700 to 1350 nm": 7.8}, "mean_interband_ε2_from_800_to_2500_nm": 14}, "ground_state": {"method": "r²SCAN", "program": "dft", "energy_above_hull_meV_per_atom": 45, "magnetic_order": "none"}, "notes_on_the_results": {"notes": ["The free electrons' plasma energy is 4.81 eV (4.3 across c and 5.7 along c). The plasmon is given for light polarised along c, where the crystal conducts best. That polarisation's ε₁ first rises through zero at 1.39 eV, but with an ε₂ of 11 that is too damped to count as a plasmon. The lowest zero that is sharp, or has little loss, is the plasmon at 12.11 eV.", "Up to 8 eV, the mean ε₂ of the transitions between bands has a local peak of 17 at 2.0 eV. For light polarised along c, the ε₂ of the transitions between bands is already over 1 at 0.3 eV, the lowest energy that is looked at, so no onset is given. A clear window, in which it stays under 1 just above the plasmon, is looked for only where the plasmon lies under 5 eV.", "At 633 nm, depending on the polarisation, it reflects 52% across c and 45% along c, a contrast of 7 points.", "The absorption of a small sphere of it in water has no strong, clear peak between 0.5 and 5 eV, but rises to 58 μm² per μm³ by 5 eV. The sphere's plasmon needs ε₁ near −3.5 and a small ε₂.", "From 2.41 eV to 3.76 eV, ε₁ is negative for one polarisation and positive for another, and that is the widest of several such stretches. But to count as hyperbolic it has to be larger in size than ε₂ in both, and no such range is 0.05 eV wide. Within that stretch it comes nearest at 3.06 eV, where ε is 2.9 + 9.9i across c and −4.1 + 14i along c.", "The remaining notes are on the crystal's structure and ground state.", "Another structure of this formula, one from the Materials Project in space group Fm-3m, lies 14 meV per atom below the crystal."]}, "run_times": {"this_property": ["r²SCAN single point with independent-particle optics (8 atoms, 600 k-points, 125 bands, k·p interpolation between the k-points): 70 s on 4 vCPUs (AMD EPYC)."]}}